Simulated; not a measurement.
{"formula": "K4Ce3ScS8", "space_group": "R-3m", "property": "electric field gradients and quadrupole couplings", "method": {"name": "r²SCAN+rVV10", "program": "dft", "known_error": "In our tests on 74 crystals, none a known magnet or with a U, 83 quadrupole couplings lay typically 10% from the measured ones, but small ones can be far off, and in four salts with nearly degenerate d orbitals Fe's Mössbauer splittings were mostly 1.6 to 3 times too large."}, "notes": ["The gradients are for atoms at rest. Vzz is the tensor's principal value of largest size. A coupling is the size of eQVzz/h, for the isotope's tabulated quadrupole moment Q (Stone, IAEA, INDC(NDS)-0833, 2021). A site's number counts its element's sites in the structure's order.", "Spin–orbit coupling is left out, which can move the gradients at and beside Ce. In our tests it moved some heavy elements' by next to nothing, and Bi's in Bi₂Se₃ by over half.", "The gradients are those of the magnetic state, whose order, uneven filling of the orbitals or slight distortion can give a site a gradient or an asymmetry that the structure's symmetry forbids. Where it makes a site's atoms differ, the largest is given. An NQR line leaves out the hyperfine field of that order, which would split it.", "The remaining notes are on the crystal's structure and ground state.", "r²SCAN leaves the 4f electron of trivalent Ce at the Fermi level, which can make an insulator a metal. A partly filled 4f shell has several states in r²SCAN, and a calculation can end in one that is up to 0.1 eV per atom above the lowest.", "Beside the open 4f shell of trivalent Ce, Eu or Yb, the gap in r²SCAN+rVV10 usually opens at the 4f levels, and was 4 to 8 times too narrow in our tests on five oxides.", "r²SCAN+rVV10 can choose the wrong magnetic order, or give one to a crystal that really has none."], "caution": "The crystal's structure or ground state is in some doubt; see the notes after the results.", "structure": {"cell": {"a": 8.238, "c": 21.785}, "sites": [["K", "3a", 0, 0, 0], ["K", "9e", 0.5, 0, 0], ["Ce", "9d", 0.5, 0, 0.5], ["Sc", "3b", 0, 0, 0.5], ["S", "6c", 0, 0, 0.2378], ["S", "18h", 0.1567, 0.8433, 0.5678]], "relaxed_in": "r²SCAN+rVV10", "starting_structure": "a calculated one from the Alexandria database"}, "values": {"sites": {"K1": {"Vzz_1e21_V_per_m2": -1.06, "asymmetry": 0.0, "isotope": "39K", "quadrupole_coupling_size_MHz": 1.54, "highest_NQR_line_MHz": 0.769}, "K2": {"Vzz_1e21_V_per_m2": -1.78, "asymmetry": 0.32, "isotope": "39K", "quadrupole_coupling_size_MHz": 2.6, "highest_NQR_line_MHz": 1.32}, "Ce": {"Vzz_1e21_V_per_m2": null}, "Sc": {"Vzz_1e21_V_per_m2": 0.42, "asymmetry": 0.0, "Vzz_axis": "along c", "isotope": "45Sc", "quadrupole_coupling_size_MHz": 2.22, "highest_NQR_line_MHz": 0.476}, "S1": {"Vzz_1e21_V_per_m2": 0.95, "asymmetry": 0.01, "isotope": "33S", "quadrupole_coupling_size_MHz": 1.59, "highest_NQR_line_MHz": 0.797}, "S2": {"Vzz_1e21_V_per_m2": 2.88, "asymmetry": 0.23, "isotope": "33S", "quadrupole_coupling_size_MHz": 4.83, "highest_NQR_line_MHz": 2.44}}}, "ground_state": {"method": "r²SCAN+rVV10", "program": "dft", "energy_above_hull_meV_per_atom": 25, "magnetic_order": "ferrimagnetic", "kind_of_order_is_decided_in_this_method": false}, "notes_on_the_results": {"notes": ["In 10²¹ V/m², Vzz comes out as +6.04 (asymmetry 0.19) at Ce. That isn't given as a value, since the f shell may be partly filled, and this calculation can't be relied on for which of its orbitals are filled.", "The remaining notes are on the crystal's structure and ground state.", "The magnetic order is undecided, since the lowest states are too close to rank with confidence.", "The magnetic order is in doubt, since the runs that ranked the orders may have filled the orbitals differently."]}, "run_times": {"this_property": ["r²SCAN+rVV10 single point with electric field gradients (16 atoms, 128 k-points, spin-polarised): 2.1 min on 16 vCPUs (Intel Xeon)."]}}